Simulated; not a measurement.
{"formula": "Sc6CN2S3", "space_group": "C2/m", "property": "orbital make-up of the electronic states", "method": {"name": "r²SCAN, with Löwdin's projections of the states", "program": "our DFT code", "known_error": "In our tests on 61 crystals, our DFT code and VASP agreed within 0.05 eV on a centre and 1 point on a share nine times in ten, but another choice of orbitals often changes a share by 10 to 60% of itself, and typically moves a centre by 0.1 eV, or by 0.3 for an early metal's d and 0.7 for a metal's p."}, "notes": ["Our DFT code projects the states on free atoms' orbitals, made orthogonal by Löwdin's method, and our own script averages over energy, so counts and shares are approximate.", "A shell's centre is the mean energy of the middle 80% of its filled states, over all its element's atoms, and its marks are the means around their 10% and 90% points. Its count includes its share of the bonds, so a formally empty shell has one too.", "What a shell has below the lowest energy that is counted, as in the 2s bands of N, O and F, is left out, so its count can be short.", "Energies are from the Fermi level, and states are counted down to −12 eV. A shell may have gaps between its marks, so its centre is a mean and needn't be a level. Weight in a distant band can pull a mark far out, and the centre too.", "Densities of states are of both spins, and are converged to about 5%, except beside narrow peaks and in dips. Those at the Fermi level are averaged over about 0.1 eV, so beside a steep edge they take in its tail.", "The rest of the states lies in shells that aren't named, such as most elements' outer s, or in no orbital, as between the atoms. Most metals' empty p shells aren't projected on, so their neighbours' counts and shares take in part of that weight.", "The d shell of Sc is wide enough to take in part of the neighbours' states, so its weight in the filled states and at the Fermi level can be too high."], "values": {"filled_shells": {"Sc 3d": {"electrons_per_atom": 1.6, "centre_eV": -3.58, "lower_mark_eV": -6.3, "upper_mark_eV": -0.5}, "C 2p": {"electrons_per_atom": 3.5, "centre_eV": -2.69, "lower_mark_eV": -4.2, "upper_mark_eV": -2.3}, "N 2p": {"electrons_per_atom": 4.3, "centre_eV": -4.1, "lower_mark_eV": -5.3, "upper_mark_eV": -3.3}, "S 3p": {"electrons_per_atom": 4.8, "centre_eV": -4.96, "lower_mark_eV": -6.4, "upper_mark_eV": -3.2}}, "states_at_the_fermi_level_per_eV_per_atom": 0.29, "mean_states_per_eV_per_atom_in_ranges_from_the_fermi_level": {"−1.5 to 0 eV": 0.11, "−0.3 to 0 eV": 0.24, "0 to 0.3 eV": 0.34, "0 to 1.5 eV": 0.4}, "shares_at_the_fermi_level_percent": {"Sc 3d": 87, "S 3p": 5, "N 2p": 2, "C 2p": 2, "the rest": 4}, "states_at_the_fermi_level_per_eV_per_atom_of_its_element": {"Sc 3d": 0.51, "C 2p": 0.06, "N 2p": 0.042, "S 3p": 0.058}}, "structure": {"cell": {"a": 5.888, "b": 10.189, "c": 6.156, "beta": 108.59}, "sites": [["Sc", "4i", 0.2651, 0, 0.7943], ["Sc", "8j", 0.2352, 0.1667, 0.2062], ["C", "2a", 0, 0, 0], ["N", "4g", 0, 0.3333, 0], ["S", "2d", 0, 0.5, 0.5], ["S", "4h", 0, 0.1665, 0.5]], "relaxed_in": "r²SCAN", "starting_structure": "a calculated one from the Alexandria database"}, "ground_state": {"method": "r²SCAN", "program": "our DFT code", "energy_above_hull_meV_per_atom": 29, "magnetic_order": "none"}, "notes_on_the_results": {"notes": ["Within 1.5 eV of the Fermi level the density of states, per eV and atom and averaged over about 0.1 eV, is highest (0.61) at +1.25 eV. Unaveraged, it is under 0.002, as in a gap or a very light band, from about −1.63 to −1.33 eV."]}, "run_times": {"this_property": ["Our DFT code, r²SCAN single point with density of states (12 atoms, 294 k-points, 2,156-point k-mesh for the density of states): 38 s on 16 vCPUs (AMD EPYC)."]}}